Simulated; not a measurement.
{"material": "amorphous SiO₂/largely crystalline HfO₂ with an oxide layer of C, at 3.6×10¹⁴ cations/cm²", "family": "thinner and thicker dipole layers between amorphous silica and largely crystalline hafnia", "design": {"dopant": "C", "codopant": null, "share": 50, "cations": 4}, "added_cations_1e14_per_cm2": {"C": 3.63}, "method": "Learned potentials made this structure. NEP89 quenched the two films, and PET-MAD relaxed them, and then, with every mass set to 25 u, melted the middle of the stack at 5000 K, held it at 3200 K for 4.5 ps, cooled it to 1400 K in 9 ps and then to 100 K, and relaxed it. r²SCAN at 500 eV (PAW, Γ point, dipole correction) then relaxed it for up to 12 steps, towards 0.12 eV/Å. Atoms tagged 0 stayed where the potentials put them, and those tagged 2 moved as one body. The undoped stacks' and crystalline oxides' values were calculated beforehand in the DFT code, with the same PAW files. A threshold shift is the vacuum step of a blank, which is the same stack with a layer of HfO₂, less this stack's. In trials with C alone, at eight cations a cell, no chain of bonds joined the silica to the hafnia in 12 of 16 cells. The shift of such a cell is that of two separate faces with the oxide between them, and not of a bonded gate stack. About half of the carbon was free CO₂. The blank's layer has as many cations as this one. What HSE06 adds to the blank is taken from a blank with eight. No cell was tested for whether bonds still join the silica to the hafnia.", "check_against_measurements": "At this dose the method failed its check. With La, Al and Y, mean shifts from the blank were 0.165 V off, where predicting no shift gives 0.166, though the three came out in the measured order. From the stack with no layer, which wasn't the check's zero, they were 0.05 V off. The measured values were interpolated or scaled from other doses, and the other elements and quantities are unchecked at this one. No measured shift was compared for C.", "limits": "There is no silicon channel, gate metal or fixed charge, and the layer was put at the interface by hand. The potentials have no explicit long-range electrostatics. PET-MAD's energies favour large dipoles more than r²SCAN's do, so it probably exaggerates differences between layers. The slab's free faces can set its gap. The melt's height is fixed by an assumed volume for each oxide, which the added thickness mostly repeats.", "note": "This is one small glass. Its step scatters from glass to glass by 0.6 to 1.2 V, depending on the layer, so only the mean of many is a prediction. A state's shares are as the DFT code divides it among the atoms, and another division would give other shares.", "zero_of_the_shifts": "The blank only adds HfO₂ to HfO₂, which should shift nothing, yet its vacuum step lies 0.21 ± 0.05 V from that of the stack with no layer, for an unknown cause. So the zero of these shifts is unsure by about that much, and those from the blank were mostly more negative than the measured ones.", "r2SCAN": {"vacuum_step_hafnia_less_silica_eV": -1.427, "slab_gap_eV": 4.174, "highest_filled_state_shares": {"O": 0.94, "Si": 0.0, "Hf": 0.05, "C": 0.0}, "lowest_empty_state_shares": {"O": 0.43, "Si": 0.01, "Hf": 0.56, "C": 0.0}, "threshold_shift_V": -0.449, "largest_force_left_eV_per_angstrom": 0.512, "dopants": {"C": {"effective_coordination_number": 2.36, "oxygen_bond_angstrom": 1.219, "share_of_its_oxygens_on_Si": 0.2, "share_of_its_oxygens_on_Hf": 0.3}}, "Si_O_Si_bridges": 44, "oxygens_on_one_Si": 8, "O_O_bonds": 0}, "structure_from_the_learned_potentials": {"cell_angstrom": [10.5, 10.5, 29.0], "elements": "O Si Si Si O O O Si O O O Si Si O Si O Si Si Si O Si O O Si O O O Si Si O O O O O Si O O Si O O Si O O O O Si O O Si O O O O Si O Si O O O Si Si O O Si O O O O O O O O Hf O O Hf O O O O Hf O O Hf Hf O Hf O O O Hf O Hf O O O O O Hf O Hf O O O Hf O O Hf O O Hf Hf O O Hf O O O O Hf Hf O O O O Hf O Hf O O Hf O O O Hf O O O Hf O Hf O O Hf O O O O C O C O C C O O", "tags": "111000111110010001101110010110011100010110000011001010110000011100100001212122111212211222111112212121112212111121222211221111222212112222221121111111111111", "positions_angstrom": [[3.551, 2.82, 12.461], [4.772, 3.23, 11.504], [6.516, 7.25, 9.428], [1.159, 3.825, 6.241], [6.919, 7.622, 6.257], [6.469, 1.469, 6.478], [10.269, 4.337, 10.283], [9.256, 3.758, 11.436], [2.672, 1.38, 16.324], [7.424, 0.507, 11.38], [3.642, 8.243, 11.094], [8.874, 3.632, 6.567], [10.361, 4.846, 8.742], [4.137, 0.755, 13.89], [3.841, 4.795, 6.045], [1.033, 4.197, 7.828], [7.846, 0.888, 7.156], [8.346, 1.176, 10.172], [3.224, 9.698, 10.465], [4.77, 3.497, 5.646], [6.798, 5.47, 11.76], [9.879, 0.735, 10.388], [4.136, 9.546, 15.679], [8.081, 8.376, 7.141], [1.217, 0.791, 8.478], [8.292, 4.899, 12.127], [1.856, 8.238, 7.659], [4.961, 9.931, 14.33], [0.538, 10.414, 9.644], [8.982, 2.022, 6.86], [10.392, 9.069, 9.111], [5.798, 4.264, 12.112], [5.996, 8.325, 10.53], [5.92, 6.683, 12.433], [2.26, 1.358, 7.375], [3.602, 4.779, 7.644], [3.718, 9.927, 8.868], [0.137, 1.954, 13.754], [2.317, 4.683, 5.453], [8.305, 2.754, 10.543], [3.112, 1.278, 12.758], [7.567, 8.204, 8.7], [1.594, 2.268, 6.226], [10.159, 4.002, 5.615], [4.715, 6.122, 5.723], [6.066, 3.047, 6.529], [0.737, 5.958, 12.99], [6.741, 1.722, 13.136], [0.318, 7.854, 8.134], [0.245, 6.421, 8.908], [1.626, 9.804, 10.636], [8.157, 9.908, 6.6], [1.534, 1.264, 13.148], [4.162, 3.597, 8.587], [10.097, 2.997, 12.592], [5.104, 7.977, 11.845], [7.372, 3.883, 6.005], [3.384, 2.216, 8.188], [7.768, 0.681, 8.741], [3.17, 9.232, 7.492], [5.41, 7.195, 6.733], [4.141, 3.831, 10.152], [7.014, 5.927, 10.212], [3.506, 0.098, 16.732], [5.585, 6.609, 8.248], [2.811, 0.039, 6.599], [3.608, 0.442, 11.432], [9.612, 7.793, 7.014], [8.996, 4.578, 7.889], [4.389, 8.449, 6.801], [5.712, 3.369, 8.101], [4.878, 8.852, 13.159], [4.282, 0.019, 23.119], [1.832, 8.849, 19.876], [5.754, 0.02, 21.734], [3.397, 10.263, 19.514], [2.99, 8.776, 23.491], [8.274, 7.018, 21.539], [7.311, 8.804, 19.916], [9.681, 5.344, 19.698], [0.598, 5.373, 18.275], [8.278, 3.519, 21.54], [2.478, 1.717, 19.696], [4.282, 3.52, 23.121], [6.866, 5.272, 22.025], [9.747, 8.936, 19.415], [6.038, 5.016, 18.267], [5.749, 7.02, 21.731], [0.183, 1.769, 23.542], [0.183, 8.771, 23.544], [0.682, 8.792, 18.015], [1.865, 5.251, 19.914], [8.793, 3.48, 19.453], [1.216, 8.287, 15.606], [4.354, 5.499, 19.252], [3.029, 0.02, 21.533], [5.43, 8.768, 23.547], [4.461, 8.621, 19.574], [9.534, 3.519, 23.122], [4.877, 3.231, 18.362], [1.616, 5.274, 22.02], [7.414, 3.55, 18.002], [9.441, 0.936, 14.168], [7.148, 6.84, 17.844], [1.619, 1.771, 22.018], [0.498, 7.023, 21.729], [6.512, 10.013, 14.691], [6.869, 1.77, 22.027], [7.801, 0.379, 17.446], [6.996, 1.586, 19.807], [8.488, 7.194, 19.395], [8.525, 0.081, 19.398], [5.754, 3.52, 21.734], [6.583, 2.096, 15.908], [1.618, 8.772, 22.017], [0.503, 0.021, 21.728], [0.181, 5.271, 23.544], [5.428, 5.271, 23.547], [9.962, 7.062, 17.804], [3.163, 3.598, 19.339], [9.532, 7.02, 23.121], [8.28, 0.014, 21.541], [10.098, 3.611, 17.816], [2.04, 3.805, 17.735], [1.973, 6.998, 17.929], [0.896, 2.113, 17.007], [3.027, 3.522, 21.537], [9.537, 0.017, 23.12], [8.24, 5.272, 23.495], [8.243, 1.772, 23.496], [7.812, 0.748, 15.35], [2.987, 5.276, 23.49], [4.63, 0.509, 17.9], [0.48, 2.67, 15.177], [6.868, 8.77, 22.024], [3.022, 7.029, 21.535], [0.502, 3.522, 21.729], [2.99, 1.773, 23.49], [4.279, 7.022, 23.119], [5.431, 1.77, 23.547], [3.228, 7.107, 19.483], [5.977, 5.798, 16.344], [8.24, 8.769, 23.497], [6.269, 1.811, 17.849], [9.643, 1.705, 19.683], [2.812, 6.719, 14.996], [7.406, 7.433, 15.658], [2.544, 5.602, 11.583], [2.025, 7.497, 15.306], [2.588, 9.678, 17.711], [6.632, 1.405, 11.974], [7.134, 5.354, 19.919], [6.876, 6.751, 16.48], [1.64, 5.779, 12.283], [0.184, 0.219, 17.418], [5.732, 1.904, 11.134]]}, "structure_after_r2SCAN": {"cell_angstrom": [10.5, 10.5, 29.0], "elements": "O Si Si Si O O O Si O O O Si Si O Si O Si Si Si O Si O O Si O O O Si Si O O O O O Si O O Si O O Si O O O O Si O O Si O O O O Si O Si O O O Si Si O O Si O O O O O O O O Hf O O Hf O O O O Hf O O Hf Hf O Hf O O O Hf O Hf O O O O O Hf O Hf O O O Hf O O Hf O O Hf Hf O O Hf O O O O Hf Hf O O O O Hf O Hf O O Hf O O O Hf O O O Hf O Hf O O Hf O O O O C O C O C C O O", "tags": "111000111110010001101110010110011100010110000011001010110000011100100001212122111212211222111112212121112212111121222211221111222212112222221121111111111111", "positions_angstrom": [[3.533, 2.974, 12.387], [4.796, 3.36, 11.488], [6.513, 7.257, 9.419], [1.159, 3.825, 6.241], [6.919, 7.622, 6.257], [6.469, 1.469, 6.478], [10.296, 4.343, 10.282], [9.297, 3.766, 11.448], [2.947, 1.902, 16.153], [7.368, 0.557, 11.333], [3.672, 8.32, 11.177], [8.874, 3.632, 6.567], [10.361, 4.846, 8.742], [4.387, 0.997, 13.699], [3.841, 4.795, 6.045], [1.033, 4.197, 7.828], [7.846, 0.888, 7.156], [8.357, 1.18, 10.169], [3.238, 9.736, 10.47], [4.77, 3.497, 5.646], [6.855, 5.543, 11.781], [9.883, 0.723, 10.392], [4.314, 9.95, 15.576], [8.081, 8.376, 7.141], [1.217, 0.791, 8.478], [8.329, 4.916, 12.123], [1.856, 8.238, 7.659], [5.16, 10.172, 14.209], [0.544, 10.409, 9.647], [8.982, 2.022, 6.86], [10.392, 9.069, 9.111], [5.793, 4.395, 12.129], [5.983, 8.354, 10.483], [6.025, 6.798, 12.455], [2.26, 1.358, 7.375], [3.602, 4.779, 7.644], [3.718, 9.927, 8.868], [0.267, 2.0, 13.747], [2.317, 4.683, 5.453], [8.357, 2.762, 10.539], [3.207, 1.416, 12.679], [7.567, 8.204, 8.7], [1.594, 2.268, 6.226], [10.159, 4.002, 5.615], [4.715, 6.122, 5.723], [6.066, 3.047, 6.529], [0.529, 6.374, 12.678], [6.984, 1.96, 13.045], [0.318, 7.854, 8.134], [0.245, 6.421, 8.908], [1.638, 9.799, 10.636], [8.157, 9.908, 6.6], [1.676, 1.342, 13.175], [4.162, 3.597, 8.587], [10.181, 3.045, 12.6], [5.173, 8.065, 11.853], [7.372, 3.883, 6.005], [3.384, 2.216, 8.188], [7.768, 0.681, 8.741], [3.17, 9.232, 7.492], [5.41, 7.195, 6.733], [4.169, 3.936, 10.127], [7.035, 5.96, 10.222], [3.898, 0.699, 16.535], [5.585, 6.609, 8.248], [2.811, 0.039, 6.599], [3.602, 0.544, 11.35], [9.612, 7.793, 7.014], [8.996, 4.578, 7.889], [4.389, 8.449, 6.801], [5.712, 3.369, 8.101], [5.036, 9.019, 13.119], [5.217, 0.505, 22.895], [2.696, 9.278, 19.709], [6.69, 0.506, 21.51], [4.174, 10.751, 19.283], [3.925, 9.263, 23.267], [9.21, 7.504, 21.316], [8.151, 9.304, 19.701], [10.513, 5.801, 19.55], [1.355, 5.862, 18.088], [9.213, 4.005, 21.317], [3.258, 2.206, 19.596], [5.218, 4.006, 22.898], [7.802, 5.758, 21.801], [10.581, 9.322, 19.427], [6.812, 5.513, 17.948], [6.685, 7.507, 21.508], [1.118, 2.255, 23.318], [1.118, 9.257, 23.32], [1.371, 9.202, 17.936], [2.724, 5.765, 19.69], [9.476, 4.045, 19.141], [1.482, 8.994, 15.496], [5.144, 5.988, 18.908], [3.964, 0.507, 21.309], [6.365, 9.254, 23.323], [5.256, 9.128, 19.157], [10.47, 4.005, 22.898], [5.619, 3.703, 18.134], [2.551, 5.76, 21.796], [8.093, 3.994, 17.661], [9.698, 0.816, 14.002], [7.887, 7.388, 17.689], [2.555, 2.258, 21.794], [1.434, 7.509, 21.505], [6.691, 10.245, 14.576], [7.805, 2.256, 21.803], [8.288, 0.556, 17.401], [8.002, 2.154, 19.566], [9.272, 7.668, 19.222], [9.454, 0.529, 19.083], [6.69, 4.007, 21.511], [7.327, 2.258, 15.741], [2.554, 9.258, 21.793], [1.439, 0.507, 21.504], [1.116, 5.757, 23.32], [6.363, 5.757, 23.324], [10.659, 7.532, 17.641], [3.913, 4.065, 19.115], [10.467, 7.506, 22.897], [9.216, 0.5, 21.317], [10.658, 4.354, 17.437], [2.59, 4.146, 17.663], [2.723, 7.497, 17.694], [1.195, 2.545, 17.059], [3.962, 4.008, 21.314], [10.472, 0.504, 22.897], [9.176, 5.758, 23.271], [9.178, 2.258, 23.272], [8.238, 0.615, 15.318], [3.922, 5.762, 23.267], [5.172, 1.1, 17.553], [0.479, 2.685, 15.207], [7.803, 9.256, 21.801], [3.958, 7.516, 21.311], [1.437, 4.008, 21.505], [3.926, 2.259, 23.266], [5.214, 7.508, 22.896], [6.366, 2.256, 23.323], [4.042, 7.595, 19.223], [6.841, 6.458, 16.054], [9.176, 9.256, 23.274], [6.987, 2.239, 17.657], [10.584, 2.354, 18.998], [2.796, 7.407, 14.426], [8.19, 8.26, 15.613], [2.496, 5.722, 11.624], [2.156, 8.195, 14.969], [3.054, 10.372, 17.643], [6.698, 1.554, 11.946], [7.959, 5.758, 19.625], [7.669, 7.438, 16.335], [1.512, 6.048, 12.146], [0.481, 0.475, 17.442], [5.728, 2.017, 11.157]]}, "run_times": ["melt and quench of 2 cells with the learned potential PET-MAD, 64 runs (156 atoms): 2,138 to 4,787 s each on 4 vCPUs (AMD EPYC, Intel Xeon).", "r²SCAN relaxation, 121 runs (156 atoms): 128 to 679 s each on 16 vCPUs (AMD EPYC, Intel Xeon).", "HSE06 single point, 3 runs (156 atoms): 426 to 552 s each on 16 vCPUs (AMD EPYC)."]}